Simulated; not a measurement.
{"formula": "Li2MnHf2Se6", "space_group": "C2/m", "property": "relaxed structure and formation energy", "method": {"name": "r²SCAN", "program": "dft", "known_error": "On compounds other than oxides and halides in our tests, it missed measured formation enthalpies by 0.06 eV per atom and volumes by 1.6% on average. Its competing phases and elements may have used any of our builds. Put on one zero, their energies agreed within 0.13 meV per atom in nine of ten, but about one magnetic run in fifty ended in another state."}, "notes": ["A learned potential took the relaxation's first steps, and DFT finished it. No distortion of lower symmetry was looked for, except any that an order of spins or orbitals brings, so the crystal may be unstable against one.", "The values with spin–orbit coupling rest on a further run, with no atom moved and the spins started along c. All the others leave it out.", "The hull is built from a list of measured and predicted phases of these elements, in the same method. Most of those were relaxed by a learned potential and then loosely by DFT, which in a few left the potential's cell as it was.", "In our tests the cohesive energies of 22 transition metals missed by 0.4 eV per atom on average, and a compound carries its elements' errors in proportion.", "A label such as Se1 counts that element's sites, in the structure's order.", "Our list of phases has no other structure of this formula, so none was compared.", "Its gap is called direct or indirect in the zone of the magnetic cell, which is twice as large as the crystal's primitive cell and folds its bands.", "r²SCAN can choose the wrong magnetic order, or give one to a crystal that really has none."], "caution": "Some of these results are doubtful; see the notes after them.", "values": {"formation_energy_eV_per_atom": -1.414, "energy_above_hull_meV_per_atom": 15, "cohesive_energy_eV_per_atom": 4.53, "band_gap_eV": 1.13, "gap_is_direct": false, "least_direct_gap_eV": 1.21, "density_g_per_cm3": 6.1, "volume_Å3_per_atom": 22.26, "magnetic_order": "antiferromagnetic", "kind_of_order_is_decided_in_this_method": true, "net_moment_μB_per_formula_unit": 0.0, "formation_energy_with_spin_orbit_eV_per_atom": -1.412, "band_gap_with_spin_orbit_eV": 1.12, "dimensions_of_bonding": 3, "is_polar": false, "nearest_neighbours_Å": {"Hf–Se": 2.67, "Mn–Se": 2.69, "Li–Se": 2.73}, "neighbours": {"Li": "6 Se (2 at 2.73, 2 at 2.78 and 2 at 2.80 Å) [LiSe₆ octahedron, angles 86 to 94°]", "Mn": "6 Se (2 at 2.69 and 4 at 2.74 Å) [MnSe₆ octahedron]", "Hf": "6 Se (4 at 2.67 and 2 at 2.68 Å) [HfSe₆ octahedron]", "Se1": "2 Hf at 2.68 Å, 1 Mn at 2.69 Å and 2 Li at 2.80 Å", "Se2": "2 Hf at 2.67 Å, 2 Li at 2.73 and 2.78 Å and 1 Mn at 2.74 Å"}, "shortest_distances_of_other_pairs_Å": {"Li–Li": 3.8, "Mn–Hf": 3.8, "Hf–Hf": 3.81, "Li–Hf": 3.9, "Li–Mn": 3.92}, "lowest_mixture_of_other_formulas": [{"formula": "Li2HfSe3", "space_group": "C2/m", "share_of_atoms": 0.545, "formation_energy_eV_per_atom": -1.529, "structure_is_from": "Alexandria"}, {"formula": "HfSe2", "space_group": "P-3m1", "share_of_atoms": 0.273, "formation_energy_eV_per_atom": -1.554, "structure_is_from": "the Materials Project"}, {"formula": "MnSe", "space_group": "F-43m", "share_of_atoms": 0.182, "formation_energy_eV_per_atom": -0.94, "structure_is_from": "the Materials Project"}], "energy_above_that_mixture_meV_per_atom": 15}, "structure": {"cell": {"a": 6.575, "b": 11.53, "c": 6.821, "beta": 108.74}, "sites": [["Li", "4g", 0, 0.1675, 0], ["Mn", "2c", 0, 0, 0.5], ["Hf", "4h", 0, 0.3339, 0.5], ["Se", "4i", 0.2569, 0, 0.2631], ["Se", "8j", 0.2488, 0.1713, 0.7392]], "relaxed_in": "r²SCAN", "before_relaxation": {"source": "a calculated one from the Alexandria database", "space_group": "C2/m", "cell": {"a": 6.569, "b": 11.537, "c": 6.858, "beta": 108.65}, "sites": [["Li", "4g", 0, 0.168, 0], ["Mn", "2c", 0, 0, 0.5], ["Hf", "4h", 0, 0.334, 0.5], ["Se", "4i", 0.2547, 0, 0.2626], ["Se", "8j", 0.248, 0.1703, 0.7394]]}}, "notes_on_the_results": {"notes": ["Through its 6 Se, Li shares edges with 3 Li, 2 Mn and 4 Hf, and corners with 2 Mn and 4 Hf. Through its 6 Se, Mn shares edges with 4 Li and 6 Hf, and corners with 4 Li. Through its 6 Se, Hf shares edges with 4 Li, 3 Mn and 3 Hf, and corners with 4 Li.", "The formation energy is relative to bcc Li, antiferromagnetic δ-Mn (lower in r²SCAN than its usual form), hcp Hf and trigonal Se.", "The MnSe in the mixture lies 40 meV per atom below its usual form, which is in space group Fm-3m (COD 1541251).", "Without a U, the gap in r²SCAN of a compound with moments on an open d shell can be several times too narrow."]}, "run_times": {"relaxation_and_ground_state": ["The learned potential PET-OMat, first guess at the structure, which DFT may not use (11 atoms): 9 s on 4 vCPUs (Intel Xeon).", "r²SCAN single point, 7 runs (spin-polarised): from 18 s (11 atoms, 40 k-points, light settings) to 50 s (22 atoms, 20 k-points, light settings) on 4 vCPUs (Intel Xeon), summing to 3.9 min.", "r²SCAN single point, 4 runs (spin-polarised): from 6 s (22 atoms, 18 k-points, light settings) to 47 s (22 atoms, 90 k-points) on 16 vCPUs, summing to 90 s.", "r²SCAN relaxation (11 atoms, 100 k-points, spin-polarised, 5 steps): 18 s on 16 vCPUs (Intel Xeon).", "r²SCAN single point (22 atoms, 90 k-points, spin-polarised): 6.9 min on 32 vCPUs (Intel Xeon).", "r²SCAN single point with band energies, 3 runs (22 atoms, spin-polarised): from 17 s (18 k-points, bands at 12 k-points) to 72 s (90 k-points, bands at 52 k-points) on 16 vCPUs, summing to 2.2 min.", "r²SCAN+SOC single point with band energies (22 atoms, 18 k-points, bands at 12 k-points): 35 s on 16 vCPUs (AMD EPYC).", "Together these used 5.2 vCPU-hours."]}}